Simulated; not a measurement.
{"formula": "Sc2AgS", "space_group": "Cmcm", "property": "relaxed structure and formation energy", "method": {"name": "r²SCAN", "program": "dft", "known_error": "On compounds other than oxides and halides in our tests, it missed measured formation enthalpies by 0.06 eV per atom and volumes by 1.6% on average. Its competing phases and elements may have used any of our builds. Put on one zero, their energies agreed within 0.13 meV per atom in nine of ten, but about one magnetic run in fifty ended in another state."}, "notes": ["The hull is built from a list of measured and predicted phases of these elements, in the same method. Most of those were relaxed by a learned potential and then loosely by DFT, which in a few left the potential's cell as it was.", "In our tests the cohesive energies of 22 transition metals missed by 0.4 eV per atom on average, and a compound carries its elements' errors in proportion.", "The states at the Fermi level are averaged over about 0.1 eV.", "A label such as Sc1 counts that element's sites, in the structure's order.", "The formation energy is relative to hcp Sc (ferromagnetic in r²SCAN, unlike the real metal; the moments lower that metal by about 40 meV per Sc atom), fcc Ag and orthorhombic S₈.", "Our list of phases has no other structure of this formula, so none was compared."], "values": {"formation_energy_eV_per_atom": -1.15, "energy_above_hull_meV_per_atom": 45, "cohesive_energy_eV_per_atom": 4.62, "band_gap_eV": 0.0, "states_at_fermi_level_per_eV_per_atom": 0.51, "unenhanced_sommerfeld_coefficient_mJ_per_K2_per_mol_of_atoms": 1.2, "density_g_per_cm3": 4.94, "volume_Å3_per_atom": 19.32, "magnetic_order": "none", "dimensions_of_bonding": 3, "is_polar": false, "nearest_neighbours_Å": {"Sc–S": 2.53, "Ag–Ag": 2.74}, "neighbours": {"Sc1": "1 S at 2.53 Å, 6 Ag (4 at 2.76 and 2 at 3.22 Å) and 6 Sc (4 at 3.60 and 2 at 3.69 Å)", "Sc2": "5 S (1 at 2.56 and 4 at 2.67 Å), 1 Ag at 3.10 Å and 12 Sc at 3.60 to 3.86 Å", "Ag": "2 Ag at 2.74 Å and 7 Sc (4 at 2.76, 1 at 3.10 and 2 at 3.22 Å)", "S": "6 Sc (1 at 2.53, 1 at 2.56 and 4 at 2.67 Å) [SSc₆ octahedron]"}, "lowest_mixture_of_other_formulas": [{"formula": "AgSc6S4", "space_group": "Cmcm", "share_of_atoms": 0.688, "formation_energy_eV_per_atom": -1.61, "structure_is_by_analogy": true}, {"formula": "ScAg2", "space_group": "I4/mmm", "share_of_atoms": 0.188, "formation_energy_eV_per_atom": -0.292, "structure_is_from": "the Materials Project"}, {"formula": "ScAg", "space_group": "Pm-3m", "share_of_atoms": 0.125, "formation_energy_eV_per_atom": -0.266, "structure_is_from": "the Materials Project"}], "energy_above_that_mixture_meV_per_atom": 45}, "structure": {"cell": {"a": 3.692, "b": 21.669, "c": 3.863}, "sites": [["Sc", "4c", 0, 0.0768, 0.25], ["Sc", "4c", 0, 0.3119, 0.25], ["Ag", "4c", 0, 0.4551, 0.25], ["S", "4c", 0, 0.1938, 0.25]], "relaxed_in": "r²SCAN", "before_relaxation": {"source": "a guess, made by putting other elements into a known structure and scaling its cell", "space_group": "Cmcm", "cell": {"a": 3.708, "b": 21.502, "c": 3.909}, "sites": [["Sc", "4c", 0, 0.0698, 0.25], ["Sc", "4c", 0, 0.3145, 0.25], ["Ag", "4c", 0, 0.4597, 0.25], ["S", "4c", 0, 0.1918, 0.25]]}}, "notes_on_the_results": {"notes": ["DFT reaches this structure both by itself and after a learned potential has taken the relaxation's first steps. No distortion of lower symmetry was looked for, except any that an order of spins or orbitals brings, so the crystal may be unstable against one.", "Through its 1 S, Sc1 shares corners with 5 Sc (Sc–S–Sc 87 to 180°). Through its 5 S, Sc2 shares edges with 8 Sc, and corners with 9 Sc (Sc–S–Sc 87 to 180°). That count leaves out Ag.", "No lower state came from starting with parallel spins."]}, "run_times": {"relaxation_and_ground_state": ["The learned potential PET-MAD, first guess at the structure, which DFT may not use (8 atoms): 10 s on 4 vCPUs (AMD EPYC).", "r²SCAN single point, 6 runs (8 atoms): from 6 s (200 k-points, light settings) to 19 s (640 k-points) on 4 vCPUs (AMD EPYC), summing to 73 s.", "r²SCAN relaxation, 2 runs (8 atoms): 9 s (240 k-points, 5 steps) and 11 s (640 k-points, 4 steps) on 16 vCPUs (AMD EPYC).", "r²SCAN relaxation (8 atoms, 100 k-points, 6 steps): 14 s on 4 vCPUs (AMD EPYC).", "r²SCAN single point with band energies (8 atoms, 384 k-points, bands at 280 k-points): 11 s on 16 vCPUs (AMD EPYC).", "Together these used 15 vCPU-minutes."]}}